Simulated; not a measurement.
{"formula": "C8H22CeCl3O3", "space_group": "P-1", "property": "effective masses", "method": {"name": "r²SCAN+rVV10 without spin–orbit coupling or phonons, as the bare bands' conductivity masses, averaged over each edge's carriers at 300 K", "program": "The DFT code and BoltzTraP2 26.3.1"}, "notes": ["A carrier's mass is the harmonic mean over directions.", "The distance to the next band is the least at one k-point, among the states within 0.1 eV of the edge.", "A density-of-states mass is that of one band with both spins which would hold as many carriers.", "The moments are held in their order, which a real crystal may have lost at 300 K. Another order, even of nearly the same energy, can halve or double a heavy mass.", "Values are capped at 50 mₑ. A heavier mass is only rough, and the interpolation's noise can make it far too light.", "Coordinates of k are in the reciprocal axes of the conventional cell.", "The remaining notes are on the crystal's structure and ground state.", "r²SCAN leaves the 4f electron of trivalent Ce at the Fermi level, which can make an insulator a metal. A partly filled 4f shell has several states in r²SCAN, and a calculation can end in one that is up to 0.1 eV per atom above the lowest.", "r²SCAN+rVV10 can choose the wrong magnetic order, or give one to a crystal that really has none."], "caution": "Some of these results are doubtful; see the notes after them.", "structure": {"cell": {"a": 5.624, "b": 11.242, "c": 12.896, "alpha": 70.88, "beta": 79.65, "gamma": 78.41}, "sites": [["Ce", "2i", 0.1793, 0.1608, 0.0293], ["H", "2i", 0.0173, 0.3194, 0.6518], ["H", "2i", -0.0039, 0.6005, 0.2501], ["H", "2i", 0.0959, 0.8289, 0.5526], ["H", "2i", 0.069, 0.2564, 0.2536], ["H", "2i", 0.0524, 0.5547, 0.5634], ["H", "2i", 0.0994, 0.0787, 0.5474], ["H", "2i", 0.1158, 0.2417, 0.4851], ["H", "2i", 0.1849, 0.1149, 0.8081], ["H", "2i", 0.2465, 0.036, 0.3671], ["H", "2i", 0.2848, 0.3822, 0.3281], ["H", "2i", 0.2665, 0.4375, 0.9487], ["H", "2i", 0.323, 0.529, 0.6236], ["H", "2i", 0.3448, 0.4181, 0.1824], ["H", "2i", 0.3123, 0.4573, 0.5217], ["H", "2i", 0.3458, 0.8571, 0.2987], ["H", "2i", 0.4402, 0.3227, 0.7684], ["H", "2i", 0.4101, 0.1573, 0.6255], ["H", "2i", 0.4077, 0.7201, 0.4118], ["H", "2i", 0.4635, 0.1065, 0.4005], ["H", "2i", 0.5246, 0.3576, 0.9621], ["H", "2i", 0.4329, 0.6828, 0.7335], ["H", "2i", 0.5499, 0.144, 0.1875], ["C", "2i", 0.124, 0.3685, 0.6837], ["C", "2i", 0.0893, 0.1556, 0.4696], ["C", "2i", 0.2076, 0.4835, 0.593], ["C", "2i", 0.2611, 0.228, 0.2681], ["C", "2i", 0.2777, 0.1236, 0.3782], ["C", "2i", 0.3371, 0.2741, 0.735], ["C", "2i", 0.371, 0.3436, 0.2606], ["C", "2i", 0.508, 0.2094, 0.6579], ["O", "2i", 0.2397, 0.1789, 0.8315], ["O", "2i", 0.3656, 0.3587, 0.9402], ["O", "2i", 0.3773, 0.1779, 0.1775], ["Cl", "2i", 0.1027, 0.9575, 0.7711], ["Cl", "2i", 0.1721, 0.6295, 0.9717], ["Cl", "2i", 0.2813, 0.8983, 0.0323]], "relaxed_in": "r²SCAN+rVV10", "starting_structure": "a measured one from the Crystallography Open Database"}, "values": {"electron_mass_mₑ": "over 50", "electron_masses_by_direction_mₑ": {"along [1−10]": "over 50", "at 18° from a": "over 50", "normal to the ab plane": "over 50"}, "electron_density_of_states_mass_mₑ": 17, "effective_density_of_conduction_states_at_300_K_per_cm3": 1.8e+21, "conduction_bottom_at": "near k = (0.27, 0.33, 0.55)", "distance_to_the_next_conduction_band_of_its_spin_eV": 0.0, "distance_to_the_conduction_bottom_of_the_other_spin_eV": 0.82, "hole_mass_mₑ": "over 50", "hole_masses_by_direction_mₑ": {"along a": "over 50", "across that direction": "over 50"}, "hole_density_of_states_mass_mₑ": 13, "effective_density_of_valence_states_at_300_K_per_cm3": 1.1e+21, "valence_top_at": "zone-boundary point k = (0.5, 0, 0.5)", "distance_to_the_next_valence_band_of_its_spin_eV": 0.02, "distance_to_the_valence_top_of_the_other_spin_eV": 2.6}, "ground_state": {"method": "r²SCAN+rVV10", "program": "dft", "energy_above_hull_meV_per_atom": 51, "magnetic_order": "ferromagnetic", "kind_of_order_is_decided_in_this_method": false}, "notes_on_the_results": {"notes": ["The conduction band comes within 0.02 eV of its bottom at the zone-boundary point k = (0.5, 0.5, 0.5) too.", "Electrons, whose edge lies at a point near k = (0.27, 0.33, 0.55): 120 mₑ along [1−10], 440 at 18° from a and over 100000 normal to the ab plane, with a harmonic mean of 290. Their band comes within 0.02 eV of that edge at the zone-boundary point k = (0.5, 0.5, 0.5), where the gap counts as direct. Their density-of-states mass, that of one band with both spins which would hold as many carriers as all their valleys do, is 17.2 mₑ. At the edge's own wavevector, the next band of its spin lies 0.03 eV higher. Among the states within 0.1 eV of the edge, that vertical distance falls to zero. The other spin's edge lies about 0.82 eV higher.", "The valence band comes within 0.02 eV of its top at the zone-boundary point k = (0.5, 0.5, 0.5) too.", "Holes, whose edge lies at the zone-boundary point k = (0.5, 0, 0.5): 110 mₑ along a and over 100000 across that direction, with a harmonic mean of 320. Their band comes within 0.02 eV of that edge at the zone-boundary point k = (0.5, 0.5, 0.5), where the gap counts as direct. Their density-of-states mass, that of one band with both spins which would hold as many carriers as all their valleys do, is 12.8 mₑ. At the edge's own wavevector, the next band of its spin lies 0.04 eV lower. Among the states within 0.1 eV of the edge, that vertical distance falls to about 0.02 eV. The other spin's edge lies about 2.60 eV lower.", "HSE06 puts the conduction bottom at zone-boundary point k = (0, 0, 0.5), so the electrons' masses may differ from these.", "HSE06 puts the valence top at zone-boundary point k = (0.5, 0, 0), so the holes' masses may differ from these.", "The gap of these bands, 1.03 eV, is well under HSE06's, 4.65, so their edges may be other states than the real ones, or have other shapes.", "The conduction band may be cerium's 4f, which r²SCAN misplaces.", "A check of the slopes at some points suggests that the interpolation makes the electrons about 10% too heavy.", "The remaining notes are on the crystal's structure and ground state.", "Its volume ends 5% smaller than in the measured structure from which it began. The calculation leaves out thermal and zero-point expansion.", "The magnetic order is undecided, since the lowest states are too close to rank with confidence.", "The magnetic order is in doubt, since the runs that ranked the orders may have filled the orbitals differently.", "Beside the open 4f shell of trivalent Ce, the gap in r²SCAN+rVV10 usually opens at the 4f levels, and one of this size was typically a third of HSE06's in our tests."], "on_the_method": {"known_error": "We have no test on magnets or on bands as narrow as its electrons' and holes', whose masses depend strongly on the functional, and whose real carriers often hop as small polarons."}}, "run_times": {"this_property": ["r²SCAN+rVV10 single point with band energies, 5 runs (74 atoms, 72 k-points, spin-polarised): from 10 min (bands at 40 k-points) to 13 min (bands at 320 k-points) on 16 vCPUs (AMD EPYC), summing to 57 min.", "BoltzTraP2, band interpolation and Boltzmann transport (74 atoms, 8 bands, 43 irreducible k-points): 3 s on 4 vCPUs (AMD EPYC).", "Together these used 15 vCPU-hours."]}}